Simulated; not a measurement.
{"formula": "Tl2LaCu3F12", "space_group": "P-1", "property": "magnetic ground state among collinear orders", "method": {"name": "r²SCAN+U (U = 3 eV on Cu)", "program": "dft", "known_error": "It can choose the wrong order, or give one to a crystal that really has none, and on three antiferromagnets of divalent Cu in our tests, r²SCAN with a U made the strongest coupling 1.3 to 1.9 times the measured one. Its competing phases and elements may have used any of our builds. Put on one zero, their energies agreed within 0.13 meV per atom in nine of ten, but about one magnetic run in fifty ended in another state."}, "notes": ["The moments are spins alone, and a site's is that within a sphere whose radius is about 0.4 of its atom's shortest bond.", "A label such as Cu2 counts that element's sites, in the structure's order.", "The values with spin–orbit coupling rest on a further run, with no atom moved and the spins started along c. All the others leave it out.", "The crystal's structure is within 0.1 Å of space group C2/m.", "In our tests on five chlorides and bromides, the gap in r²SCAN with a U was up to 1.5 eV too narrow. We have tested no fluoride, whose gap may be several eV too narrow.", "Where Cu is beyond divalent, the gap and the moments can be false: r²SCAN with a U gave both to LaCuO₃, whose films are paramagnetic metals (Wang et al., arXiv:2504.07369, 2025).", "With a U, an order of the d orbitals can distort a crystal far more than it really does."], "caution": "Some of these results are doubtful; see the notes after them.", "values": {"magnetic_order": "ferrimagnetic", "kind_of_order_is_decided_in_this_method": false, "net_moment_μB_per_formula_unit": 2.0, "magnetisation_T": 0.088, "site_moments_μB": {"Cu2": 0.82, "Cu1": -0.77, "Cu3": 1.17, "F5": 0.12, "F4": 0.12, "F6": 0.12, "F3": 0.06, "F2": -0.04}, "with_spin_orbit": {"sizes_of_spin_moments_μB": {"Cu": {"from": 0.77, "to": 1.17}}, "net_spin_moment_μB_per_formula_unit": 2.0}, "without_it_on_the_same_k_points": {"sizes_of_spin_moments_μB": {"Cu": {"from": 0.77, "to": 1.17}}, "net_spin_moment_μB_per_formula_unit": 2.0}, "list_of_orders": [{"order": "parallel spins", "energy_meV_per_magnetic_atom": 0}, {"order": "spins opposed in none of the Cu–Cu pairs at 3.73 Å, none at 3.86 Å, all at 5.64 Å, all at 5.80 Å, none at 6.76 Å and all at 6.78 Å", "energy_meV_per_magnetic_atom": 0.1}, {"order": "spins opposed in all of the Cu–Cu pairs at 3.73 Å, half at 3.86 Å, half at 5.64 Å, none at 5.80 Å, none at 6.76 Å and none at 6.78 Å", "energy_meV_per_magnetic_atom": 1.2}, {"order": "spins opposed in all of the Cu–Cu pairs at 3.73 Å, half at 3.86 Å, half at 5.64 Å, all at 5.80 Å, none at 6.76 Å and all at 6.78 Å", "energy_meV_per_magnetic_atom": 1.3}, {"order": "the ground state's order (spins opposed in all of the Cu–Cu pairs at 3.73 Å, half at 3.86 Å, half at 5.64 Å, all at 5.80 Å, all at 6.76 Å and none at 6.78 Å)", "energy_meV_per_magnetic_atom": 1.7}]}, "structure": {"cell": {"a": 6.765, "b": 6.906, "c": 6.917, "alpha": 65.17, "beta": 69.07, "gamma": 68.99}, "sites": [["Tl", "2i", 0.4022, 0.382, 0.3836], ["La", "1a", 0, 0, 0], ["Cu", "1b", 0, 0, 0.5], ["Cu", "1c", 0, 0.5, 0], ["Cu", "1d", 0.5, 0, 0], ["F", "2i", 0.0836, 0.7493, 0.7493], ["F", "2i", 0.1243, 0.1436, 0.59], ["F", "2i", 0.1268, 0.5894, 0.1419], ["F", "2i", 0.2755, 0.2451, 0.8968], ["F", "2i", 0.2778, 0.8924, 0.2418], ["F", "2i", 0.4202, 0.8654, 0.8593]], "relaxed_in": "r²SCAN+U (U = 3 eV on Cu)", "starting_structure": "a calculated one from the Alexandria database"}, "ground_state": {"method": "r²SCAN+U", "program": "dft", "energy_above_hull_meV_per_atom": 78}, "notes_on_the_results": {"notes": ["By their coarse meshes of k-points, the list's energies can be several meV off.", "The crystal's relaxation began in space group R-3m with 18 atoms in the primitive cell, and didn't keep that symmetry.", "The magnetic order is undecided, since the lowest states are too close to rank with confidence. One of them has opposed spins and no net moment, and the values are for another. Spins are opposed in all of the Cu1–Cu2 pairs at 3.72 Å and in none of the Cu2–Cu3 pairs at 3.87 Å. The pairs that F bridges at over 140° are Cu–F–Cu at 3.72 Å (146°), all opposed; and Cu–F–Cu at 3.88 Å (140 to 142°), half opposed.", "No state is clearly lower than this one, of those found from 12 collinear starts. The list's distances and energies, per Cu, are from rougher runs with fewer k-points, on the structure relaxed from parallel spins. With the two compared states relaxed and with the full k-points, this state lies 0.5 meV per Cu below parallel spins. The gap depends on the order: in r²SCAN+U and on the same k-points, another state, with opposed spins and no net moment, has a gap that is 0.05 eV wider. The list leaves out further states, from +1.6 up.", "The electrons with a U may settle in several states, and this is the lowest that a search found in this cell. The orbitals with a U have less symmetry than the starting structure, and the atoms were free to follow."]}}